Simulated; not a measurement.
{"formula": "NbIr2Cu", "space_group": "I4/mmm", "property": "orbital make-up of the electronic states", "method": {"name": "r²SCAN, with Löwdin's projections of the states", "program": "our DFT code", "known_error": "In our tests on 61 crystals, our DFT code and VASP agreed within 0.05 eV on a centre and 1 point on a share nine times in ten, but another choice of orbitals often changes a share by 10 to 60% of itself, and typically moves a centre by 0.1 eV, or by 0.3 for an early metal's d and 0.7 for a metal's p."}, "notes": ["Our DFT code projects the states on free atoms' orbitals, made orthogonal by Löwdin's method, and our own script averages over energy, so counts and shares are approximate.", "A shell's centre is the mean energy of the middle 80% of its filled states, over all its element's atoms, and its marks are the means around their 10% and 90% points. Its count includes its share of the bonds, so a formally empty shell has one too.", "Energies are from the Fermi level, and states are counted down to −12 eV, or −17 for Nb 4d. A shell may have gaps between its marks, so its centre is a mean and needn't be a level. Weight in a distant band can pull a mark far out, and the centre too.", "Densities of states are of both spins, and are converged to about 5%, except beside narrow peaks and in dips. Those at the Fermi level are averaged over about 0.1 eV, so beside a steep edge they take in its tail.", "The rest of the states lies in shells that aren't named, such as most elements' outer s, or in no orbital, as between the atoms. Most metals' empty p shells aren't projected on, so their neighbours' counts and shares take in part of that weight.", "These states are calculated without spin–orbit coupling, which would split Ir 5d."], "values": {"filled_shells": {"Nb 4d": {"electrons_per_atom": 4.2, "centre_eV": -3.29, "lower_mark_eV": -5.8, "upper_mark_eV": -0.8}, "Ir 5d": {"electrons_per_atom": 8.0, "centre_eV": -3.02, "lower_mark_eV": -5.3, "upper_mark_eV": -0.8}, "Cu 3d": {"electrons_per_atom": 9.7, "centre_eV": -2.92, "lower_mark_eV": -4.6, "upper_mark_eV": -1.4}}, "states_at_the_fermi_level_per_eV_per_atom": 0.52, "mean_states_per_eV_per_atom_in_ranges_from_the_fermi_level": {"−1.5 to 0 eV": 1.07, "−0.3 to 0 eV": 0.64, "0 to 0.3 eV": 0.44, "0 to 1.5 eV": 0.37}, "shares_at_the_fermi_level_percent": {"Ir 5d": 54, "Nb 4d": 20, "Cu 3d": 8, "the rest": 18}, "states_at_the_fermi_level_per_eV_per_atom_of_its_element": {"Nb 4d": 0.42, "Ir 5d": 0.57, "Cu 3d": 0.17}}, "structure": {"cell": {"a": 3.98, "c": 7.301}, "sites": [["Nb", "2a", 0, 0, 0], ["Ir", "4d", 0, 0.5, 0.25], ["Cu", "2b", 0, 0, 0.5]], "relaxed_in": "r²SCAN", "starting_structure": "a calculated one from the Alexandria database"}, "ground_state": {"method": "r²SCAN", "program": "our DFT code", "energy_above_hull_meV_per_atom": 61, "magnetic_order": "none"}, "notes_on_the_results": {"notes": ["Within 1.5 eV of the Fermi level the density of states, per eV and atom and averaged over about 0.1 eV, is highest (1.48) at −1.20 eV. Within 1.5 eV of the Fermi level it is lowest (0.27) at +1.15 eV."]}, "run_times": {"this_property": ["Our DFT code, r²SCAN single point with density of states (4 atoms, 10×10×10 k-mesh, 19×19×19 k-mesh for the density of states): 26 s on 4 vCPUs (AMD EPYC)."]}}